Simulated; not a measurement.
{"formula": "C30H30O4", "space_group": "P-1", "property": "orbital make-up of the electronic states", "method": {"name": "r²SCAN+rVV10, with Löwdin's projections of the states", "program": "our DFT code", "known_error": "In our tests on 61 crystals, our DFT code and VASP agreed within 0.05 eV on a centre and 1 point on a share nine times in ten, but another choice of orbitals often changes a share by 10 to 60% of itself, and typically moves a centre by 0.1 eV, or by 0.3 for an early metal's d and 0.7 for a metal's p."}, "notes": ["Our DFT code projects the states on free atoms' orbitals, made orthogonal by Löwdin's method, and our own script averages over energy, so counts and shares are approximate.", "A shell's centre is the mean energy of the middle 80% of its filled states, over all its element's atoms, and its marks are the means around their 10% and 90% points. Its count includes its share of the bonds, so a formally empty shell has one too.", "What a shell has below the lowest energy that is counted, as in the 2s bands of N, O and F, is left out, so its count can be short.", "Energies are from the valence-band top, and states are counted down to −12 eV. A shell may have gaps between its marks, so its centre is a mean and needn't be a level. Weight in a distant band can pull a mark far out, and the centre too.", "The shares of the highest filled and the lowest empty state are means over any states that are degenerate with them. Those within 0.3 eV can differ, since a flatter band nearby can outweigh that state.", "The rest of the states lies in shells that aren't named, such as most elements' outer s, or in no orbital, as between the atoms."], "caution": "The crystal's structure or ground state is in some doubt; see the notes after the results.", "structure": {"cell": {"a": 5.941, "b": 6.507, "c": 16.714, "alpha": 81.14, "beta": 86.37, "gamma": 60.05}, "sites": [["C", "2i", -0.0043, 0.2483, 0.3289], ["C", "2i", 0.1101, 0.8371, 0.3902], ["C", "2i", 0.2401, 0.2489, 0.8376], ["C", "2i", 0.2231, 0.0005, 0.3595], ["C", "2i", 0.273, 0.0544, 0.802], ["C", "2i", 0.2801, 0.1192, 0.0495], ["C", "2i", 0.3024, 0.214, 0.4623], ["C", "2i", 0.3406, 0.8949, 0.0217], ["C", "2i", 0.369, 0.0047, 0.4309], ["C", "2i", 0.3965, 0.351, 0.8134], ["C", "2i", 0.4066, 0.9125, 0.2889], ["C", "2i", 0.4468, 0.9775, 0.7395], ["C", "2i", 0.4304, 0.2092, 0.53], ["C", "2i", 0.4313, 0.7283, 0.2496], ["C", "2i", 0.4557, 0.2141, 0.0265], ["H", "2i", -0.009, 0.8338, 0.3438], ["H", "2i", 0.0141, 0.0957, 0.5584], ["H", "2i", 0.0125, 0.4981, 0.9009], ["H", "2i", 0.095, 0.7661, 0.723], ["H", "2i", 0.1513, 0.6852, 0.6246], ["H", "2i", 0.0562, 0.3811, 0.3088], ["H", "2i", 0.1536, 0.974, 0.8227], ["H", "2i", 0.1446, 0.3839, 0.4351], ["H", "2i", 0.2629, 0.6541, 0.41], ["H", "2i", 0.2084, 0.8273, 0.04], ["H", "2i", 0.3171, 0.6419, 0.2684], ["H", "2i", 0.3744, 0.4986, 0.8421], ["H", "2i", 0.3705, 0.3761, 0.5529], ["H", "2i", 0.412, 0.3776, 0.0492], ["H", "2i", 0.4644, 0.8325, 0.7101], ["O", "2i", 0.0577, 0.3312, 0.8944], ["O", "2i", 0.0831, 0.2253, 0.0905]], "relaxed_in": "r²SCAN+rVV10", "starting_structure": "a measured one from the Crystallography Open Database"}, "values": {"filled_shells": {"C 2p": {"electrons_per_atom": 2.8, "centre_eV": -4.8, "lower_mark_eV": -9.2, "upper_mark_eV": -1.3}, "H 1s": {"electrons_per_atom": 0.7, "centre_eV": -5.52, "lower_mark_eV": -9.8, "upper_mark_eV": -2.9}, "O 2p": {"electrons_per_atom": 4.6, "centre_eV": -4.48, "lower_mark_eV": -8.7, "upper_mark_eV": -1.2}}, "shares_within_0.3_eV_of_the_valence_band_top_percent": {"C 2p": 79, "O 2p": 19, "H 1s": 1, "the rest": 2}, "shares_within_0.3_eV_of_the_conduction_band_bottom_percent": {"C 2p": 64, "O 2p": 34, "the rest": 2}, "shares_of_the_highest_filled_state_percent": {"C 2p": 81, "O 2p": 16, "H 1s": 1, "the rest": 2}, "shares_of_the_lowest_empty_state_percent": {"C 2p": 64, "O 2p": 34, "the rest": 2}}, "ground_state": {"method": "r²SCAN+rVV10", "program": "our DFT code", "energy_above_hull_meV_per_atom": 169, "magnetic_order": "none"}, "notes_on_the_results": {"notes": ["The remaining notes are on the crystal's structure and ground state.", "Its volume ends 6% smaller than in the measured structure from which it began. The calculation leaves out thermal and zero-point expansion.", "In our tests on crystals of molecules, so narrow a gap in r²SCAN+rVV10 was typically 25 to 40% narrower than HSE06's, which may itself be too narrow."]}, "run_times": {"this_property": ["Our DFT code, r²SCAN+rVV10 single point with density of states (64 atoms, 75 k-points, 440-point k-mesh for the density of states): 3.3 min on 16 vCPUs (Intel Xeon)."]}}